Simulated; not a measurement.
{"formula": "Sr3Pd2O5", "space_group": "Immm", "property": "relaxed structure and formation energy", "method": {"name": "r²SCAN", "program": "dft", "known_error": "On oxides and halides in our tests, it missed measured formation enthalpies by 0.07 eV per atom and volumes by 1% on average. Its competing phases and elements may have used any of our builds. Put on one zero, their energies agreed within 0.13 meV per atom in nine of ten, but about one magnetic run in fifty ended in another state."}, "notes": ["A learned potential took the relaxation's first steps, and DFT finished it. No distortion of lower symmetry was looked for, except any that an order of spins or orbitals brings, so the crystal may be unstable against one.", "The hull is built from a list of measured and predicted phases of these elements, in the same method. Most of those were relaxed by a learned potential and then loosely by DFT, which in a few left the potential's cell as it was.", "In our tests the cohesive energies of 22 transition metals missed by 0.4 eV per atom on average, and a compound carries its elements' errors in proportion.", "A label such as Sr1 counts that element's sites, in the structure's order.", "The formation energy is relative to fcc Sr (ferromagnetic in r²SCAN, unlike the real metal; the moments lower that metal by about 8 meV per Sr atom), fcc Pd (ferromagnetic in r²SCAN, unlike the real metal; the moments lower that metal by about 10 meV per Pd atom) and O₂ molecules.", "Our list of phases has no other structure of this formula, so none was compared."], "caution": "Some of these results are doubtful; see the notes after them.", "structure": {"cell": {"a": 3.502, "b": 4.02, "c": 20.853}, "sites": [["Sr", "2a", 0, 0, 0], ["Sr", "4i", 0, 0, 0.1858], ["Pd", "4i", 0, 0, 0.4013], ["O", "2c", 0.5, 0.5, 0], ["O", "4i", 0, 0, 0.3043], ["O", "4j", 0.5, 0, 0.0951]], "relaxed_in": "r²SCAN", "before_relaxation": {"source": "a calculated one, made by putting other elements into a structure from the Materials Project or the Crystallography Open Database and relaxing it with the learned potential PET-OMat", "space_group": "Immm", "cell": {"a": 3.553, "b": 4.05, "c": 21.023}, "sites": [["Sr", "2a", 0, 0, 0], ["Sr", "4i", 0, 0, 0.186], ["Pd", "4i", 0, 0, 0.401], ["O", "2c", 0.5, 0.5, 0], ["O", "4i", 0, 0, 0.3039], ["O", "4j", 0.5, 0, 0.0941]]}}, "values": {"formation_energy_eV_per_atom": -2.098, "energy_above_hull_meV_per_atom": 29, "cohesive_energy_eV_per_atom": 4.88, "band_gap_eV": 0.0, "states_at_fermi_level_per_eV_per_atom": 0.06, "unenhanced_sommerfeld_coefficient_mJ_per_K2_per_mol_of_atoms": 0.14, "density_g_per_cm3": 6.29, "volume_Å3_per_atom": 14.68, "magnetic_order": "none", "dimensions_of_bonding": 3, "is_polar": false, "nearest_neighbours_Å": {"Pd–O": 2.01, "Sr–O": 2.47}, "neighbours": {"Sr1": "8 O (4 at 2.65 and 4 at 2.67 Å) [distorted SrO₈ cube]", "Sr2": "7 O (1 at 2.47, 2 at 2.58 and 4 at 2.67 Å)", "Pd": "4 O (2 at 2.01, 1 at 2.02 and 1 at 2.06 Å) [PdO₄ square]", "O1": "2 Pd at 2.06 Å (180° apart) and 4 Sr at 2.67 Å", "O2": "1 Pd at 2.02 Å and 5 Sr (1 at 2.47 and 4 at 2.67 Å)", "O3": "2 Pd at 2.01 Å (176° apart) and 4 Sr (2 at 2.58 and 2 at 2.65 Å)"}, "shortest_distances_of_other_pairs_Å": {"Sr–Pd": 3.23, "Sr–Sr": 3.5, "Pd–Pd": 3.5}, "lowest_mixture_of_other_formulas": [{"formula": "Sr2PdO3", "space_group": "Immm", "share_of_atoms": 0.84, "formation_energy_eV_per_atom": -2.283, "structure_is_from": "the Materials Project"}, {"formula": "SrPd3O4", "space_group": "Pm-3n", "share_of_atoms": 0.16, "formation_energy_eV_per_atom": -1.309, "structure_is_from": "the Materials Project"}], "energy_above_that_mixture_meV_per_atom": 29}, "notes_on_the_results": {"notes": ["The states at the Fermi level are averaged over about 0.1 eV. Its bands overlap so little that this average may be what gives it most of them, so they and the Sommerfeld coefficient are only rough.", "Through its 8 O, Sr1 shares faces with 2 Sr, edges with 4 Sr and 8 Pd, and corners with 8 Sr. Through its 7 O, Sr2 shares faces with 2 Sr, edges with 7 Sr and 4 Pd, and corners with 6 Sr and 1 Pd. Through its 4 O, Pd shares edges with 8 Sr, and corners with 1 Sr and 3 Pd (Pd–O–Pd 176 to 180°).", "The relaxed crystal is itself among the listed phases, one from OQMD.", "No lower state came from starting with parallel or opposed spins.", "Any gap is under 0.05 eV, as the valence and conduction bands touch or nearly do. They are at most 0.04 eV apart.", "Its bands, in r²SCAN, touch or overlap only slightly, and that functional can close a real gap."]}, "run_times": {"relaxation_and_ground_state": ["r²SCAN single point, 10 runs: from 4 s (10 atoms, 144 k-points, light settings) to 20 s (20 atoms, 64 k-points, spin-polarised, light settings) on 4 vCPUs (AMD EPYC), summing to 2.0 min.", "r²SCAN single point, 3 runs (20 atoms, spin-polarised, light settings): from 8 s (64 k-points) to 15 s (120 k-points) on 16 vCPUs (AMD EPYC), summing to 35 s.", "r²SCAN relaxation (10 atoms, 288 k-points, 5 steps): 9 s on 16 vCPUs (AMD EPYC).", "r²SCAN single point with band energies, 2 runs (10 atoms, 288 k-points): 13 s (bands at 283 k-points) and 18 s (bands at 856 k-points) on 16 vCPUs (AMD EPYC).", "r²SCAN single point with band energies (10 atoms, 288 k-points, bands at 22 k-points): 17 s on 4 vCPUs (AMD EPYC).", "Together these used 29 vCPU-minutes."]}}